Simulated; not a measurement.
{"formula": "PuNb2O8", "space_group": "C2/m", "property": "relaxed structure and formation energy", "method": {"name": "r²SCAN+U (U = 1 eV on Pu)", "program": "dft", "known_error": "On 18 oxides and halides of Np and Pu in our tests, each left out of the fit of its elements' energies, it missed measured formation enthalpies by 0.04 eV per atom on average, but, partly against estimated enthalpies, it put some halides 0.05 to 0.27 too low."}, "notes": ["A learned potential took the relaxation's first steps, and DFT finished it. No distortion of lower symmetry was looked for, except any that an order of spins or orbitals brings, so the crystal may be unstable against one.", "The values with spin–orbit coupling rest on a further run, with no atom moved and the spins started along c. All the others leave it out.", "The hull is built from a list of measured and predicted phases of these elements, in the same method. Most of those were relaxed by a learned potential and then loosely by DFT, which in a few left the potential's cell as it was.", "The energies of the metals with a U, and of O₂, F₂ and Cl₂, each have a shift that is fitted to measured formation enthalpies.", "The density takes Pu's mass number as 244.", "A label such as O1 counts that element's sites, in the structure's order.", "The formation energy is relative to Pu's fitted energy, bcc Nb and O₂'s fitted energy.", "Our list of phases has no other structure of this formula, so none was compared.", "The moments on plutonium are the spins alone, without the orbital moment, which opposes the spin and is usually as large or larger. The real moments on plutonium, and their order, may be quite different, or they may vanish.", "Plutonium has no stable isotope, so this crystal is radioactive.", "The formation energy isn't corrected for spin–orbit coupling.", "In our tests on NpO₂ and PuO₂, the gap in r²SCAN+U was 0.9 to 1.4 eV too narrow (against the measured gaps in McCleskey et al., J. Appl. Phys. 113, 013515, 2013).", "r²SCAN+U can choose the wrong magnetic order, or give one to a crystal that really has none."], "caution": "Some of these results are doubtful; see the notes after them.", "structure": {"cell": {"a": 9.355, "b": 5.786, "c": 5.238, "beta": 102.76}, "sites": [["Pu", "2a", 0, 0, 0], ["Nb", "4i", 0.3308, 0, 0.5018], ["O", "4i", 0.1101, 0, 0.7708], ["O", "4i", 0.4466, 0, 0.2631], ["O", "8j", 0.1698, 0.2156, 0.2919]], "relaxed_in": "r²SCAN+U (U = 1 eV on Pu)", "before_relaxation": {"source": "a calculated one from the Alexandria database", "space_group": "C2/m", "cell": {"a": 9.14, "b": 6.061, "c": 5.287, "beta": 103.03}, "sites": [["Pu", "2a", 0, 0, 0], ["Nb", "4i", 0.3288, 0, 0.5132], ["O", "4i", 0.1318, 0, 0.7932], ["O", "4i", 0.4414, 0, 0.2617], ["O", "8j", 0.161, 0.2085, 0.2993]]}}, "values": {"formation_energy_eV_per_atom": -2.843, "energy_above_hull_meV_per_atom": 47, "band_gap_eV": 1.85, "gap_is_direct": false, "least_direct_gap_eV": 1.87, "density_g_per_cm3": 6.7, "volume_Å3_per_atom": 12.57, "magnetic_order": "ferromagnetic", "kind_of_order_is_decided_in_this_method": false, "net_moment_μB_per_formula_unit": 2.0, "band_gap_with_spin_orbit_eV": 1.82, "dimensions_of_bonding": 3, "is_polar": false, "nearest_neighbours_Å": {"Pu–O": 1.75, "Nb–O": 1.83}, "neighbours": {"Pu": "6 O (2 at 1.75 and 4 at 2.31 Å, the nearest two 180° apart)", "Nb": "6 O at 1.83 to 2.17 Å [1 more O at 2.74 Å]", "O1": "1 Pu at 1.75 Å", "O2": "2 Nb at 1.83 and 2.17 Å (105° apart)", "O3": "2 Nb at 1.97 and 2.07 Å (108° apart) and 1 Pu at 2.31 Å"}, "shortest_distances_of_other_pairs_Å": {"Nb–Nb": 3.17, "Pu–Nb": 3.59}, "lowest_mixture_of_other_formulas": [{"formula": "Nb2O5", "space_group": "C2/c", "share_of_atoms": 0.636, "formation_energy_eV_per_atom": -2.995, "structure_is_from": "the Materials Project"}, {"formula": "PuO2", "space_group": "Fm-3m", "share_of_atoms": 0.273, "formation_energy_eV_per_atom": -3.613, "structure_is_from": "the Materials Project"}, {"formula": "O2", "share_of_atoms": 0.091}], "energy_above_that_mixture_meV_per_atom": 47}, "notes_on_the_results": {"notes": ["The lowest orders that were compared lie within 1 meV per magnetic atom of each other, so in this method the crystal would order only below about 10 K, if at all, unless other pairs of spins couple more strongly.", "Through its 6 O, Pu shares edges with 2 Nb, and corners with 4 Nb. Through its 6 O, Nb shares edges with 1 Pu and 3 Nb, and corners with 2 Pu.", "The magnetic order is undecided, since the lowest states are too close to rank with confidence.", "An order of the f orbitals strains the crystal by up to 0.7% and shifts atoms by up to 0.04 Å, which is averaged out in the structure that is given.", "Occupations of the f shells' natural orbitals, out of 1 for each spin, with U = 1 eV on Pu: Pu, majority 0.99 × 2, 0.68, 0.37, 0.36, 0.13, 0.06 and minority 0.61, 0.26 × 2, 0.12, 0.05, 0.03, 0.01. These 5f orbitals are found without spin–orbit coupling, which would mix them, so the real states are combinations of them.", "The electrons with a U may settle in several states, and this is the lowest that a search found in this cell. The orbitals with a U have less symmetry than the starting structure, and the atoms were free to follow.", "The band gap is indirect, from a point near k = (0.14, 0.12, −0.01) to the zone-boundary point k = (0.5, 0.5, 0). Both edges of the gap belong to the majority spin. The least direct gap within one spin lies at a point near k = (0.17, 0.17, 0). Here k is in the reciprocal axes of the conventional cell."]}, "run_times": {"relaxation_and_ground_state": ["The learned potential PET-OMat, first guess at the structure, which DFT may not use (11 atoms): 9 s on 4 vCPUs (Intel Xeon).", "r²SCAN+U single point, 16 runs: from 15 s (11 atoms, 48 k-points, light settings) to 5.1 min (11 atoms, 72 k-points, spin-polarised) on 4 vCPUs (Intel Xeon), summing to 18 min.", "r²SCAN+U single point, 4 runs (spin-polarised): from 17 s (11 atoms, 64 k-points) to 83 s (22 atoms, 168 k-points) on 16 vCPUs, summing to 2.5 min.", "r²SCAN+U search for the lowest filling of the orbitals, 3 runs (11 atoms, 3×3×3 k-mesh, spin-polarised, light settings): 35 to 92 s each on 4 vCPUs, summing to 3.1 min.", "r²SCAN+U relaxation, 5 runs (11 atoms, spin-polarised): from 90 s (336 k-points, 2 steps) to 2.7 min (72 k-points, 7 steps) on 16 vCPUs (Intel Xeon), summing to 10 min.", "r²SCAN+U single point with band energies, 2 runs (11 atoms, 336 k-points, spin-polarised): 38 s (bands at 247 k-points) and 45 s (bands at 46 k-points) on 16 vCPUs (Intel Xeon).", "r²SCAN+U single point with band energies (11 atoms, 48 k-points, bands at 20 k-points, spin-polarised): 45 s on 4 vCPUs (Intel Xeon).", "r²SCAN+U+SOC single point with band energies (11 atoms, 48 k-points, bands at 20 k-points): 50 s on 16 vCPUs (Intel Xeon).", "Together these used 5.5 vCPU-hours."]}}